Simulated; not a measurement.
{"formula": "Tl3VS4", "space_group": "I-43m", "property": "each d shell's own U and V, and the gap and moments with them", "method": {"name": "linear response for U and V, starting from the crystal as relaxed in r²SCAN+rVV10", "program": "dft", "settings": {"element": "V"}, "run_in": "PBEsol+U+V", "as_run": ["The DFT code calculated U and V by linear response in PBEsol, without spin and with no atom moved, and repeated that until they were self-consistent."], "by_quantity": ["band gap: PBEsol with its own U and V"], "in_general": "U, the repulsion within a d shell, and V, that with the ligands' p shells, come from their occupations' response to shifted levels, self-consistently in PBEsol, on the ground state's structure and magnetic order. A U belongs to its functional and orbitals, here the 2+ ions'. Gaps missed measured ones by 0.7 eV on average. A 3d oxide's valence top can be falsely O p, as in LiCoO₂. The DFT code calculates the states, their responses and each U and V. Our own scripts take means, gaps and orbitals' shares from its outputs, and the middle of any V that it gives only as a range.", "caveats": ["U and V are calculated, but the orbitals on which they act were chosen here partly for giving gaps nearer to some measured ones, perhaps including this crystal's."]}, "notes": ["The DFT code calculated U and V by linear response in PBEsol, without spin and with no atom moved, and repeated that until they were self-consistent."], "values": {"mean_U_by_linear_response_in_eV": 5.96, "mean_V_to_the_ligands_by_linear_response_in_eV": 0.69, "band_gap_by_PBEsol+U+V_in_eV": 2.23, "largest_moment_of_an_atom_by_PBEsol+U+V_in_μB": 0, "d_share_of_the_valence-band_top_by_PBEsol+U+V_in_%": 8}, "structure": {"cell": {"a": 7.503}, "sites": [["Tl", "6b", 0, 0.5, 0.5], ["V", "2a", 0, 0, 0], ["S", "8c", 0.1657, 0.1657, 0.1657]], "relaxed_in": "r²SCAN+rVV10", "starting_structure": "a measured one from the Crystallography Open Database"}, "notes_on_the_results": {"notes": ["U: V 5.96 eV. V: V–S 0.69 eV at 2.15 Å.", "Raising the d levels of one V atom drives electrons out of its shell at 0.864 per eV with the potential held, and at 0.150 once the other electrons have responded. U is roughly the difference of those two rates' reciprocals.", "Occupations of the natural d orbitals, out of 1: V, 3.42 electrons, 0.40 × 3, 0.26 × 2 of each spin.", "Band gap: U and V give 2.23 eV, the same U alone gives 2.07 eV, and plain PBEsol gives 1.85 eV.", "Within 0.3 eV of the k-mesh's band edges, the valence band is 77% S p and 8% V d, and the conduction band 21% V d, 15% S p and 64% other orbitals. Here d is counted on the 2+ ions' orbitals, and the other orbitals are all the rest, such as s bands and the other cations' empty shells."]}, "run_times": {"this_calculation": ["PBEsol+U+V self-consistent Hubbard parameters by DFPT with ground states and bands (8 atoms, 2×2×2 k-mesh, 2×2×2 q-mesh): 58 s on 4 vCPUs (AMD EPYC)."]}}